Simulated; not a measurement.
{"formula": "Ti4CN3", "space_group": "R-3m", "property": "optical response and colour of a metal", "method": {"name": "r²SCAN", "program": "dft", "known_error": "In our tests on 21 metals, its reflectance near 633 nm missed the measured one by 4 percentage points in the median, but by 19 to 28 in copper, TiN and AuAl₂, and in an earlier test by 38 in VN."}, "notes": ["The spectrum is that of independent particles, without local fields or spin–orbit coupling. The free electrons' damping isn't calculated, but taken as 0.1 eV. The transitions between bands are smeared by 0.1 eV, and their lifetimes, which would smooth peaks and dips, are left out.", "A reflectance is a flat surface's at normal incidence, and the colour is that of its mirror reflection in daylight. They and ε are means over polarisations. The film is free-standing and has that mean ε, and the sunlight is AM1.5G. The sphere is far smaller than the wavelength, and a value for a range is a mean over photon energy. The dip is the lowest clear local minimum from 390 to 750 nm, and its place is only rough.", "The lowest plasmon is taken as the first energy at which ε₁ rises through zero with an ε₂ under 2, or under 5 if that zero is sharp. The strongest peak of energy loss can lie far higher. Over 8 eV ε₁ often grazes zero, so the plasmon can be many eV wide, and another zero could have counted. Its energy hasn't been tested against measurement."], "values": {"unscreened_plasma_energy_of_free_electrons_eV": 6.32, "least_unscreened_plasma_energy_over_polarisations_eV": 5.56, "polarisation_of_plasmon_and_onset": "across c", "lowest_plasmon_eV": 12.52, "interband_onset_eV": null, "reflectance_percent": {"450 nm": 27, "550 nm": 27, "633 nm": 46, "650 nm": 54}, "permittivity_at_633_nm": {"ε1": -2.4, "ε2": 3.7}, "dip_in_reflectance": {"wavelength_nm": 540, "reflectance_percent": 26}, "interband_ε2": {"0.5 eV": 78, "0.75 eV": 21, "1 eV": 8.4, "1.25 eV": 4.4, "1.5 eV": 2.6, "2 eV": 3.3, "3 eV": 6.3, "5 eV": 8.9}, "plasmonic_quality_−ε1/ε2_at_633_nm": 0.65, "colour_CIELAB": {"L*": 61, "a*": 13, "b*": 3, "C*": 13}, "sunlight_absorbed_by_an_opaque_piece_percent": 36, "daylight_through_a_10_nm_film_percent": 61, "width_of_hyperbolic_range_eV": 0.0, "absorption_of_a_small_sphere_in_water_um2_per_um3": {"400 to 700 nm": 28, "700 to 1350 nm": 5.7}, "mean_interband_ε2_from_800_to_2500_nm": 16}, "structure": {"cell": {"a": 3.008, "c": 29.523}, "sites": [["Ti", "6c", 0, 0, 0.1257], ["Ti", "6c", 0, 0, 0.3748], ["C", "3a", 0, 0, 0], ["N", "3b", 0, 0, 0.5], ["N", "6c", 0, 0, 0.2488]], "relaxed_in": "r²SCAN", "starting_structure": "a calculated one from the Materials Project"}, "ground_state": {"method": "r²SCAN", "program": "dft", "energy_above_hull_meV_per_atom": 11, "magnetic_order": "none"}, "notes_on_the_results": {"notes": ["The free electrons' plasma energy is 6.32 eV (6.7 across c and 5.6 along c). The plasmon is given for light polarised across c, where the crystal conducts best. That polarisation's ε₁ first rises through zero at 2.12 eV, but with an ε₂ of 4.5 that is too damped to count as a plasmon. With such a loss a zero counts only if its width is under a fifth of its energy, and this one's width is 0.78 eV. The lowest zero that is sharp, or has little loss, is the plasmon at 12.52 eV.", "Up to 8 eV, the mean ε₂ of the transitions between bands has local peaks of 9.7 at 3.8 eV and 9.7 at 5.8 eV. For light polarised across c, the ε₂ of the transitions between bands is already over 1 at 0.3 eV, the lowest energy that is looked at, so no onset is given. A clear window, in which it stays under 1 just above the plasmon, is looked for only where the plasmon lies under 5 eV.", "At 633 nm, depending on the polarisation, it reflects 45% across c and 48% along c, a contrast of 3 points.", "Between 0.5 and 5 eV, a small sphere of it in water absorbs with its most prominent peak at 1.90 eV, where its cross-section for each volume is 58 μm² per μm³ and ε is −3.7 + 3.3i for the polarisation that absorbs most. The sphere's plasmon needs ε₁ near −3.5 and a small ε₂.", "From 6.61 eV to 6.89 eV, ε₁ is negative for one polarisation and positive for another. But to count as hyperbolic it has to be larger in size than ε₂ in both, and no such range is 0.05 eV wide. Within that stretch it comes nearest at 6.76 eV, where ε is −0.54 + 8.7i across c and 0.59 + 9.7i along c."]}, "run_times": {"this_property": ["r²SCAN single point with independent-particle optics (8 atoms, 784 k-points, 47 empty bands): 18 min on 4 vCPUs (AMD EPYC)."]}}